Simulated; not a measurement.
{"series": "Ions by the loss of OMe from GeMeₙ(OMe)2, in the gas", "what_changes": "the number of Me ligands, n", "about": "These values are gathered from the members' own records, and the series may have further members that aren't given here. A pair of members is compared in the methods that have both. The methods disagree on it if two put it in opposite orders, each by more than any stated margin, and it's otherwise too close to tell if one is within that margin. Signs are counted likewise. A percentage is null where the mean size is within the margin. Agreement between methods doesn't show that they're right.", "quantities": [{"quantity": "the threshold at 0 K of dissociative attachment, with the electron on what is lost, in eV", "methods_and_checks": ["A threshold is the least energy that an electron has to bring for the parts at rest, with no barrier or resonance calculated, and a negative one means that the step gives out energy. Single points in PySCF, in a triple-zeta basis with diffuse functions (quadruple zeta for CCSD(T)), on ωB97X-D3(BJ) structures, with a shared spin–orbit shift and, unless the value is vertical, zero-point energy. A member may never have been made. Each ion has the lowest form that any start reached. Other isomers weren't searched for, and may lie lower. Thresholds of attachment aren't checked against measurements."], "members": [{"member": "e⁻ + Ge(OMe)2 → Ge(OMe) + OCH3⁻", "ωB97M-V": 2.45, "PBE0-D3(BJ)": 2.39, "r²SCAN-D4": 2.39, "B2GP-PLYP-D3(BJ)": 2.5, "CCSD(T)": 2.5}, {"member": "e⁻ + GeMe(OMe)2 → GeMe(OMe) + OCH3⁻", "ωB97M-V": 0.57, "PBE0-D3(BJ)": 0.7, "r²SCAN-D4": 0.75, "B2GP-PLYP-D3(BJ)": 0.68, "CCSD(T)": 0.65}, {"member": "e⁻ + GeMe2(OMe)2 → GeMe2(OMe) + OCH3⁻", "ωB97M-V": 2.54, "PBE0-D3(BJ)": 2.44, "r²SCAN-D4": 2.37, "B2GP-PLYP-D3(BJ)": 2.59, "CCSD(T)": 2.65}], "agreement": {"margin": 0.05, "all methods": {"on_each_member's_sign": {"agree": 3, "disagree": 0}, "on_each_pair's_order": {"agree": 2, "disagree": 0, "too_close_to_tell": 1}}, "PBE0-D3(BJ) against ωB97M-V": {"on_each_member's_sign": {"agree": 3, "disagree": 0}, "on_each_pair's_order": {"agree": 2, "disagree": 0, "too_close_to_tell": 1}, "mean_difference": -0.01, "mean_absolute_difference_as_percent_of_the_mean_size": 5.2, "mean_absolute_difference_in_changes_between_members_as_percent_of_their_mean_size": 11.7}, "r²SCAN-D4 against ωB97M-V": {"on_each_member's_sign": {"agree": 3, "disagree": 0}, "on_each_pair's_order": {"agree": 2, "disagree": 0, "too_close_to_tell": 1}, "mean_difference": -0.0167, "mean_absolute_difference_as_percent_of_the_mean_size": 7.4, "mean_absolute_difference_in_changes_between_members_as_percent_of_their_mean_size": 17.8}, "B2GP-PLYP-D3(BJ) against ωB97M-V": {"on_each_member's_sign": {"agree": 3, "disagree": 0}, "on_each_pair's_order": {"agree": 3, "disagree": 0}, "mean_difference": 0.07, "mean_absolute_difference_as_percent_of_the_mean_size": 3.8, "mean_absolute_difference_in_changes_between_members_as_percent_of_their_mean_size": 3.0}, "CCSD(T) against ωB97M-V": {"on_each_member's_sign": {"agree": 3, "disagree": 0}, "on_each_pair's_order": {"agree": 3, "disagree": 0}, "mean_difference": 0.08, "mean_absolute_difference_as_percent_of_the_mean_size": 4.3, "mean_absolute_difference_in_changes_between_members_as_percent_of_their_mean_size": 3.0}}}, {"quantity": "the threshold at 0 K of dissociative ionisation, in eV", "methods_and_checks": ["A threshold is the least energy that an electron has to bring for the parts at rest, with no barrier or resonance calculated, and a negative one means that the step gives out energy. Single points in PySCF, in a triple-zeta basis with diffuse functions (quadruple zeta for CCSD(T)), on ωB97X-D3(BJ) structures, with a shared spin–orbit shift and, unless the value is vertical, zero-point energy. A member may never have been made. Each ion has the lowest form that any start reached. Other isomers weren't searched for, and may lie lower. The check that follows covers only the members that are marked as within it. On 16 measured thresholds of dissociative ionisation (of halomethanes, three hydrides and three carbonyls), ωB97M-V is off by a mean of 0.25 eV (2.1%), which passes the limit of 3% that was set beforehand, as do its trends."], "members": [{"member": "e⁻ + Ge(OMe)2 → Ge(OMe)⁺ + OCH3 + 2 e⁻", "ωB97M-V": 10.32, "PBE0-D3(BJ)": 10.3, "r²SCAN-D4": 10.34, "B2GP-PLYP-D3(BJ)": 10.41, "CCSD(T)": 10.5}, {"member": "e⁻ + GeMe(OMe)2 → GeMe(OMe)⁺ + OCH3 + 2 e⁻", "ωB97M-V": 10.28, "PBE0-D3(BJ)": 10.2, "r²SCAN-D4": 10.21, "B2GP-PLYP-D3(BJ)": 10.35, "CCSD(T)": 10.51}, {"member": "e⁻ + GeMe2(OMe)2 → GeMe2(OMe)⁺ + OCH3 + 2 e⁻", "ωB97M-V": 10.29, "PBE0-D3(BJ)": 10.14, "r²SCAN-D4": 10.16, "B2GP-PLYP-D3(BJ)": 10.36, "CCSD(T)": 10.51}], "agreement": {"margin": 0.05, "all methods": {"on_each_member's_sign": {"agree": 3, "disagree": 0}, "on_each_pair's_order": {"agree": 0, "disagree": 0, "too_close_to_tell": 3}}, "PBE0-D3(BJ) against ωB97M-V": {"on_each_member's_sign": {"agree": 3, "disagree": 0}, "on_each_pair's_order": {"agree": 0, "disagree": 0, "too_close_to_tell": 3}, "mean_difference": -0.0833, "mean_absolute_difference_as_percent_of_the_mean_size": 0.8, "mean_absolute_difference_in_changes_between_members_as_percent_of_their_mean_size": null}, "r²SCAN-D4 against ωB97M-V": {"on_each_member's_sign": {"agree": 3, "disagree": 0}, "on_each_pair's_order": {"agree": 0, "disagree": 0, "too_close_to_tell": 3}, "mean_difference": -0.06, "mean_absolute_difference_as_percent_of_the_mean_size": 0.7, "mean_absolute_difference_in_changes_between_members_as_percent_of_their_mean_size": null}, "B2GP-PLYP-D3(BJ) against ωB97M-V": {"on_each_member's_sign": {"agree": 3, "disagree": 0}, "on_each_pair's_order": {"agree": 0, "disagree": 0, "too_close_to_tell": 3}, "mean_difference": 0.0767, "mean_absolute_difference_as_percent_of_the_mean_size": 0.7, "mean_absolute_difference_in_changes_between_members_as_percent_of_their_mean_size": null}, "CCSD(T) against ωB97M-V": {"on_each_member's_sign": {"agree": 3, "disagree": 0}, "on_each_pair's_order": {"agree": 0, "disagree": 0, "too_close_to_tell": 3}, "mean_difference": 0.21, "mean_absolute_difference_as_percent_of_the_mean_size": 2.0, "mean_absolute_difference_in_changes_between_members_as_percent_of_their_mean_size": null}}}, {"quantity": "the threshold at 0 K of dissociative attachment, with the electron on what remains, in eV", "methods_and_checks": ["A threshold is the least energy that an electron has to bring for the parts at rest, with no barrier or resonance calculated, and a negative one means that the step gives out energy. Single points in PySCF, in a triple-zeta basis with diffuse functions (quadruple zeta for CCSD(T)), on ωB97X-D3(BJ) structures, with a shared spin–orbit shift and, unless the value is vertical, zero-point energy. A member may never have been made. Each ion has the lowest form that any start reached. Other isomers weren't searched for, and may lie lower. Thresholds of attachment aren't checked against measurements."], "members": [{"member": "e⁻ + Ge(OMe)2 → Ge(OMe)⁻ + OCH3", "ωB97M-V": 3.3, "PBE0-D3(BJ)": 3.01, "r²SCAN-D4": 2.96, "B2GP-PLYP-D3(BJ)": 3.39, "CCSD(T)": 3.35}, {"member": "e⁻ + GeMe(OMe)2 → GeMe(OMe)⁻ + OCH3", "ωB97M-V": 1.71, "PBE0-D3(BJ)": 1.64, "r²SCAN-D4": 1.63, "B2GP-PLYP-D3(BJ)": 1.85, "CCSD(T)": 1.83}, {"member": "e⁻ + GeMe2(OMe)2 → GeMe2(OMe)⁻ + OCH3", "ωB97M-V": 2.44, "PBE0-D3(BJ)": 2.38, "r²SCAN-D4": 2.32, "B2GP-PLYP-D3(BJ)": 2.61, "CCSD(T)": 2.62}], "agreement": {"margin": 0.05, "all methods": {"on_each_member's_sign": {"agree": 3, "disagree": 0}, "on_each_pair's_order": {"agree": 3, "disagree": 0}}, "PBE0-D3(BJ) against ωB97M-V": {"on_each_member's_sign": {"agree": 3, "disagree": 0}, "on_each_pair's_order": {"agree": 3, "disagree": 0}, "mean_difference": -0.14, "mean_absolute_difference_as_percent_of_the_mean_size": 5.6, "mean_absolute_difference_in_changes_between_members_as_percent_of_their_mean_size": 14.5}, "r²SCAN-D4 against ωB97M-V": {"on_each_member's_sign": {"agree": 3, "disagree": 0}, "on_each_pair's_order": {"agree": 3, "disagree": 0}, "mean_difference": -0.18, "mean_absolute_difference_as_percent_of_the_mean_size": 7.2, "mean_absolute_difference_in_changes_between_members_as_percent_of_their_mean_size": 16.4}, "B2GP-PLYP-D3(BJ) against ωB97M-V": {"on_each_member's_sign": {"agree": 3, "disagree": 0}, "on_each_pair's_order": {"agree": 3, "disagree": 0}, "mean_difference": 0.133, "mean_absolute_difference_as_percent_of_the_mean_size": 5.4, "mean_absolute_difference_in_changes_between_members_as_percent_of_their_mean_size": 5.0}, "CCSD(T) against ωB97M-V": {"on_each_member's_sign": {"agree": 3, "disagree": 0}, "on_each_pair's_order": {"agree": 3, "disagree": 0}, "mean_difference": 0.117, "mean_absolute_difference_as_percent_of_the_mean_size": 4.7, "mean_absolute_difference_in_changes_between_members_as_percent_of_their_mean_size": 8.2}}}]}